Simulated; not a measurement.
{"formula": "Y4Bi3P", "space_group": "Cmmm", "property": "Bader charges", "method": {"name": "r²SCAN+rVV10, with Bader's analysis of the density", "program": "our DFT code", "known_error": "In our tests on over 100 crystals, our DFT code's and VASP's mean charges of an element differed by 0.01 e in the median, and by about 0.3 e at most, in perchlorates, where our DFT code's match a calculation with all the electrons."}, "notes": ["Sites are numbered by element in the order of the structure's list, and are given only where an element's atoms differ by 0.05 e or more.", "A Bader charge is not an oxidation state: in a salt it's usually smaller, and in an alloy it also counts how the atoms share the space.", "Our own script averages the atoms' charges, and gives any maximum of the density on a bond between two like atoms of a non-metal or metalloid to those atoms.", "Electrons between the atoms, as in an electride, count as an atom's unless the density has a maximum there.", "The values leave out spin–orbit coupling."], "structure": {"cell": {"a": 8.726, "b": 12.28, "c": 4.317}, "sites": [["Y", "4g", 0.231, 0, 0], ["Y", "4j", 0, 0.2394, 0.5], ["Bi", "2c", 0.5, 0, 0.5], ["Bi", "4e", 0.25, 0.25, 0], ["P", "2d", 0, 0, 0.5]], "relaxed_in": "r²SCAN+rVV10", "starting_structure": "a calculated one from the Alexandria database"}, "values": {"mean_charges_e": {"Y": 1.74, "Bi": -1.67, "P": -1.95}, "charges_of_unlike_sites_e": {"Bi1": -1.62, "Bi2": -1.69}, "mean_basin_volumes_Å3": {"Y": 16.8, "Bi": 42.9, "P": 35.2}}, "ground_state": {"method": "r²SCAN+rVV10", "program": "our DFT code", "energy_above_hull_meV_per_atom": 61, "magnetic_order": "none"}, "run_times": {"this_property": ["Our DFT code, r²SCAN+rVV10 single point with Bader charges (8 atoms, 384 k-points): 10 s on 16 vCPUs (AMD EPYC)."]}}